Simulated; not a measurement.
{"formula": "CrNi5", "space_group": "Amm2", "property": "Bader charges", "method": {"name": "r²SCAN, with Bader's analysis of the density", "program": "our DFT code", "known_error": "In our tests on over 100 crystals, our DFT code's and VASP's mean charges of an element differed by 0.01 e in the median, and by about 0.3 e at most, in perchlorates, where our DFT code's match a calculation with all the electrons."}, "notes": ["Sites are numbered by element in the order of the structure's list, and are given only where an element's atoms differ by 0.05 e or more.", "A Bader charge is not an oxidation state: in a salt it's usually smaller, and in an alloy it also counts how the atoms share the space.", "Our own script averages the atoms' charges, and gives any maximum of the density on a bond between two like atoms of a non-metal or metalloid to those atoms.", "Electrons between the atoms, as in an electride, count as an atom's unless the density has a maximum there.", "The remaining notes are on the crystal's structure and ground state.", "r²SCAN puts the magnetic metals Cr, Fe and Co too low in energy beside many of their compounds, so one that has been made can seem unstable, most of all where that element is among its competing phases.", "r²SCAN can give a metal moments that are too large, or that the real one lacks, and can choose the wrong order."], "caution": "The crystal's structure or ground state is in some doubt; see the notes after the results.", "values": {"mean_charges_e": {"Cr": 0.7, "Ni": -0.14}, "charges_of_unlike_sites_e": {"Ni1": -0.15, "Ni2": -0.17, "Ni3": -0.1, "Ni4": -0.29, "Ni5": 0.01}, "mean_basin_volumes_Å3": {"Cr": 10.0, "Ni": 11.1}}, "structure": {"cell": {"a": 4.057, "b": 2.473, "c": 13.026}, "sites": [["Cr", "2a", 0, 0, 0], ["Ni", "2a", 0, 0, 0.3301], ["Ni", "2a", 0, 0, 0.6675], ["Ni", "2b", 0.5, 0, 0.1112], ["Ni", "2b", 0.5, 0, 0.4382], ["Ni", "2b", 0.5, 0, 0.7756]], "relaxed_in": "r²SCAN", "starting_structure": "a calculated one from the Alexandria database"}, "ground_state": {"method": "r²SCAN", "program": "our DFT code", "energy_above_hull_meV_per_atom": 62, "magnetic_order": "ferrimagnetic"}, "notes_on_the_results": {"notes": ["The remaining notes are on the crystal's structure and ground state.", "Another structure of this formula, one from Alexandria in space group Cmmm, lies 34 meV per atom below the crystal.", "In its magnetic order, a distortion shifts atoms by up to 0.02 Å, which is averaged out in the structure that is given."]}, "run_times": {"this_property": ["Our DFT code, r²SCAN single point with Bader charges (12 atoms, 640 k-points, spin-polarised): 22 min on 4 vCPUs (Intel Xeon)."]}}